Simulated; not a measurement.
{"series": "Bi in place of Si at the dislocations of Si", "what_changes": "the dislocation", "about": "These values are gathered from the members' own records, and the series may have further members that aren't given here. A pair of members is compared in the methods that have both. The methods disagree on it if two put it in opposite orders, each by more than any stated margin, and it's otherwise too close to tell if one is within that margin. Signs are counted likewise. A percentage is null where the mean size is within the margin. Agreement between methods doesn't show that they're right.", "quantities": [{"quantity": "the binding energy at the best place found, with the Fermi level at mid-gap unless a note says otherwise, in eV (positive for attraction)", "methods_and_checks": ["Plane-wave PAW DFT, on periodic arrays of dislocations 1 to 4 nm apart. r²SCAN relaxed the structures, and the other methods are single points. This kind of calculation missed its small check against measurements. In Si, r²SCAN binds neutral O 44% and neutral B 90% more strongly than measured, and neutral Au 53% more weakly, though measurements average over sites. A weaker check of sites, mostly against images of nitride alloys, passed with 9 of 10: in eight cases in GaN, AlN and diamond (four from one experiment) r²SCAN puts the solute on the observed side of the core, as its size alone would, and in GaN it picks the dislocation that gathers more Al, but not the one that gathers more Mg. Binding energies in other hosts, and the charge levels, are unchecked."], "members": [{"member": "30° Shockley partial", "note": "Its charge is +1 at the core and +1 in the perfect crystal.", "r²SCAN": 0.33, "HSE06": 0.32, "dielectric-dependent r²SCAN hybrid": 0.33}, {"member": "90° Shockley partial (double period)", "note": "Its charge is +1 at the core and +1 in the perfect crystal.", "r²SCAN": 0.49, "HSE06": 0.46, "dielectric-dependent r²SCAN hybrid": 0.48}, {"member": "90° Shockley partial (single period)", "note": "Its charge is +1 at the core and +1 in the perfect crystal.", "r²SCAN": 0.48, "HSE06": 0.45, "dielectric-dependent r²SCAN hybrid": 0.47}, {"member": "Frank partial of interstitial type", "note": "Its charge is +1 at the core and +1 in the perfect crystal.", "r²SCAN": 0.78, "HSE06": 0.72, "dielectric-dependent r²SCAN hybrid": 0.76}, {"member": "Frank partial of vacancy type", "note": "Its charge is +1 at the core and +1 in the perfect crystal.", "r²SCAN": 0.76, "HSE06": 0.73, "dielectric-dependent r²SCAN hybrid": 0.75}, {"member": "perfect 60° dislocation (glide set)", "note": "Its charge is +1 at the core and +1 in the perfect crystal. In r²SCAN the clean cell would itself take up charge at that Fermi level, so the neutral line isn't the true reference there.", "r²SCAN": 0.8, "HSE06": 0.76, "dielectric-dependent r²SCAN hybrid": 0.8}, {"member": "Lomer edge dislocation", "note": "Its charge is +1 at the core and +1 in the perfect crystal. Its record lists doubts.", "r²SCAN": 0.98, "HSE06": 0.92, "dielectric-dependent r²SCAN hybrid": 0.96}, {"member": "perfect screw dislocation (glide set)", "note": "Its charge is +1 at the core and +1 in the perfect crystal.", "r²SCAN": 0.41, "HSE06": 0.39, "dielectric-dependent r²SCAN hybrid": 0.41}], "agreement": {"margin": 0.03, "all methods": {"on_each_member's_sign": {"agree": 8, "disagree": 0}, "on_each_pair's_order": {"agree": 24, "disagree": 0, "too_close_to_tell": 4}}, "HSE06 against r²SCAN": {"on_each_member's_sign": {"agree": 8, "disagree": 0}, "on_each_pair's_order": {"agree": 24, "disagree": 0, "too_close_to_tell": 4}, "mean_difference": -0.035, "mean_absolute_difference_as_percent_of_the_mean_size": 5.6, "mean_absolute_difference_in_changes_between_members_as_percent_of_their_mean_size": 7.6}, "dielectric-dependent r²SCAN hybrid against r²SCAN": {"on_each_member's_sign": {"agree": 8, "disagree": 0}, "on_each_pair's_order": {"agree": 25, "disagree": 0, "too_close_to_tell": 3}, "mean_difference": -0.00875, "mean_absolute_difference_as_percent_of_the_mean_size": 1.4, "mean_absolute_difference_in_changes_between_members_as_percent_of_their_mean_size": 3.5}}}]}